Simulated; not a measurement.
{"formula": "K6CdO4", "space_group": "P6_3mc", "property": "orbital make-up of the electronic states", "method": {"name": "r²SCAN, with Löwdin's projections of the states", "program": "our DFT code", "known_error": "In our tests on 61 crystals, our DFT code and VASP agreed within 0.05 eV on a centre and 1 point on a share nine times in ten, but another choice of orbitals often changes a share by 10 to 60% of itself, and typically moves a centre by 0.1 eV, or by 0.3 for an early metal's d and 0.7 for a metal's p."}, "notes": ["Our DFT code projects the states on free atoms' orbitals, made orthogonal by Löwdin's method, and our own script averages over energy, so counts and shares are approximate.", "A shell's centre is the mean energy of the middle 80% of its filled states, over all its element's atoms, and its marks are the means around their 10% and 90% points. Its count includes its share of the bonds, so a formally empty shell has one too.", "What a shell has below the lowest energy that is counted, as in the 2s bands of N, O and F, is left out, so its count can be short.", "In our tests against measurement (in arXiv:1505.05245 and arXiv:2007.11150), r²SCAN put the d states of Zn and Cd 1.6 to 3.2 eV too high.", "Energies are from the valence-band top, and states are counted down to −12 eV, or −17 for K 3p and Cd 4d. A shell may have gaps between its marks, so its centre is a mean and needn't be a level. Weight in a distant band can pull a mark far out, and the centre too.", "The shares of the highest filled and the lowest empty state are means over any states that are degenerate with them. Those within 0.3 eV can differ, since a flatter band nearby can outweigh that state.", "The remaining notes are on the crystal's structure and ground state.", "The gap of an oxide of Zn, Cd, In or tetravalent Sn in r²SCAN is often half the real one."], "caution": "Some of these results are doubtful; see the notes after them.", "structure": {"cell": {"a": 8.659, "c": 6.617}, "sites": [["K", "6c", 0.1439, 0.8561, 0], ["K", "6c", 0.4634, 0.5366, 0.3311], ["Cd", "2b", "1/3", "2/3", 0.7214], ["O", "2b", "1/3", "2/3", 0.0544], ["O", "6c", 0.192, 0.808, 0.61]], "relaxed_in": "r²SCAN", "starting_structure": "a calculated one from the Materials Project"}, "values": {"filled_shells": {"K 3p": {"electrons_per_atom": 6.0, "centre_eV": -13.15, "lower_mark_eV": -13.6, "upper_mark_eV": -12.8}, "Cd 4d": {"electrons_per_atom": 10.0, "centre_eV": -6.51, "lower_mark_eV": -6.5, "upper_mark_eV": -6.1}, "O 2p": {"electrons_per_atom": 5.4, "centre_eV": -0.52, "lower_mark_eV": -1.6, "upper_mark_eV": -0.1}}, "shares_within_0.3_eV_of_the_valence_band_top_percent": {"O 2p": 91, "Cd 4d": 3, "the rest": 6}, "shares_within_0.3_eV_of_the_conduction_band_bottom_percent": {"O 2p": 7, "the rest": 93}, "shares_of_the_highest_filled_state_percent": {"O 2p": 92, "Cd 4d": 4, "the rest": 4}, "shares_of_the_lowest_empty_state_percent": {"O 2p": 3, "the rest": 97}}, "ground_state": {"method": "r²SCAN", "program": "our DFT code", "energy_above_hull_meV_per_atom": 0, "magnetic_order": "none"}, "notes_on_the_results": {"notes": ["The highest energy at which K 3p holds most of the states is −12.64 eV, and the next band begins 6.10 eV above that.", "The rest of the states lies in shells that aren't named, such as most elements' outer s, or in no orbital, as between the atoms. At the conduction-band bottom it is so large that the named shells are a poor description. Most metals' empty p shells aren't projected on, so their neighbours' counts and shares take in part of that weight."]}, "run_times": {"this_property": ["Our DFT code, r²SCAN single point with density of states (22 atoms, 4×4×4 k-mesh, 576-point k-mesh for the density of states): 47 s on 16 vCPUs (AMD EPYC)."]}}